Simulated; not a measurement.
{"formula": "NbVNi4", "space_group": "C2/m", "property": "plasma frequency and Fermi velocity", "method": {"name": "r²SCAN", "program": "The DFT code and BoltzTraP2 26.3.1", "known_error": "In our tests on 28 metals, its plasma frequencies missed the measured ones by 13% in the median and were mostly too high, most of all in the magnets Fe and FeSn, at 1.7 and 2.6 times the measured."}, "notes": ["BoltzTraP2 interpolated the bands from 2886 irreducible k-points. The sums over the Fermi surface are at 300 K, without spin–orbit coupling. The plasma frequency is Drude's, unscreened. All electrons are taken to have one mean free path λ, which isn't calculated. Correlations that make electrons heavier are left out.", "These are the figures of the magnetic order that is given, and can change much with that order."], "caution": "The crystal's structure or ground state is in some doubt; see the notes after the results.", "values": {"plasma_frequency_eV": 4.08, "rms_fermi_velocity_1e5_m_per_s": 3.37, "resistivity_times_mean_free_path_1e-16_ohm_m2": 10.5, "lowest_plasma_frequency_eV": 2.99, "highest_plasma_frequency_eV": 5.03, "resistivity_times_mean_free_path_along_best_axis_1e-16_ohm_m2": 6.77, "resistivity_times_mean_free_path_along_worst_axis_1e-16_ohm_m2": 20.4}, "structure": {"cell": {"a": 8.153, "b": 3.528, "c": 5.292, "beta": 108.86}, "sites": [["Nb", "2a", 0, 0, 0], ["V", "2c", 0, 0, 0.5], ["Ni", "4i", 0.328, 0, 0.6566], ["Ni", "4i", 0.3329, 0, 0.1756]], "relaxed_in": "r²SCAN", "starting_structure": "a calculated one from the Alexandria database"}, "ground_state": {"method": "r²SCAN", "program": "dft", "energy_above_hull_meV_per_atom": 45, "magnetic_order": "antiferromagnetic"}, "notes_on_the_results": {"notes": ["The plasma frequency is 5.03 eV along b, 3.98 at 2° from c and 2.99 at 2° from the normal to the bc plane, with a root mean square of 4.08. On their own k-mesh, these sums have 0.67 states per eV and atom at the Fermi level.", "The resistivity times λ is 6.77 × 10⁻¹⁶ Ω m² along b, 11.4 along c and 20.4 normal to the bc plane, with a harmonic mean of 10.5.", "The remaining notes are on the crystal's structure and ground state.", "Only some starts reach its moments, and DFT often gives such a metal moments that the real one lacks, so this one's may not be real."]}, "run_times": {"this_property": ["r²SCAN single point with band energies, 15 runs (12 atoms, 768 k-points, spin-polarised): from 46 s (bands at 144 k-points) to 82 s (bands at 413 k-points) on 16 vCPUs (AMD EPYC), summing to 16 min.", "BoltzTraP2, band interpolation and Boltzmann transport, 4 runs (12 atoms, 18 bands): from 4 s (144 irreducible k-points) to 36 s (2,886 irreducible k-points) on 4 vCPUs (AMD EPYC), summing to 52 s.", "Together these used 4.3 vCPU-hours."]}}